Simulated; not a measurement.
{"formula": "SrTiIrO6", "space_group": "P312", "property": "band gap", "method": {"name": "HSE06, without phonons or spin–orbit coupling", "program": "dft", "known_error": "In our one test on a magnet of a 4d or 5d metal HSE06's gap was about 2 eV wider than the measured one, and in 44 magnetic insulators of 3d metals it missed by 0.7 eV on average."}, "notes": ["Whether the gap is direct is judged in the zone of the magnetic cell, which is twice as large as the crystal's primitive cell and folds its bands.", "Spin–orbit coupling, which is left out, may change this gap.", "The remaining notes are on the crystal's structure and ground state.", "The magnetic orders were compared without spin–orbit coupling, which is strong on Ir, and can change which is lowest.", "r²SCAN can choose the wrong magnetic order, or give one to a crystal that really has none."], "caution": "The crystal's structure or ground state is in some doubt; see the notes after the results.", "values": {"band_gap_eV": 2.1, "gap_type": "indirect", "least_direct_gap_eV": 2.13, "band_gap_with_spin_orbit_eV": null}, "structure": {"cell": {"a": 5.158, "c": 5.371}, "sites": [["Sr", "1a", 0, 0, 0], ["Ti", "1d", "1/3", "2/3", 0.5], ["Ir", "1f", "2/3", "1/3", 0.5], ["O", "6l", 0.3787, 0.0051, 0.6996]], "relaxed_in": "r²SCAN", "starting_structure": "a calculated one from the Alexandria database"}, "ground_state": {"method": "r²SCAN", "program": "dft", "energy_above_hull_meV_per_atom": 39, "band_gap_eV": 0.91, "band_gap_with_spin_orbit_eV": 0.68, "magnetic_order": "antiferromagnetic", "kind_of_order_is_decided_in_this_method": false}, "notes_on_the_results": {"notes": ["HSE06 with spin–orbit coupling isn't set up here for magnets. The change that the coupling makes in r²SCAN would leave a gap of 1.86 eV, but what it does to this partly filled shell there needn't hold in HSE06.", "The remaining notes are on the crystal's structure and ground state.", "The magnetic order is undecided, since the states that were compared may fill their orbitals differently."]}, "run_times": {"this_property": ["HSE06 single point with band energies (18 atoms, 36 k-points, bands at 6 k-points, spin-polarised): 87 s on 16 vCPUs (AMD EPYC)."]}}